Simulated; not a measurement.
{"formula": "SnO2", "space_group": "P4_2/mnm", "property": "relaxed structure and ground state", "method": {"name": "PBEsol", "program": "dft", "in_general": "The crystal is relaxed with density functional theory in a plane-wave PAW code, using PBEsol, a GGA functional, with spin. DFT starts from a learned potential's guess (PET-MAD or PET-OMat) where that lies near the starting structure, and from the starting structure too where the guess goes far. A few collinear magnetic orders are tried wherever a moment survives, and the relaxation keeps the starting symmetry unless such an order lowers it. All this is at 0 K, for perfectly ordered crystals, without zero-point energy, spin–orbit coupling, a Hubbard U or long-range dispersion forces."}, "values": {"volume_Å3_per_atom": 12.18, "density_g_per_cm3": 6.85, "formation_energy_eV_per_atom": -1.73, "band_gap_eV": 0.92, "least_direct_gap_eV": 0.92, "magnetic_order": "none"}, "structure": {"cell": {"a": 4.769, "c": 3.212}, "sites": [["Sn", "2a", 0, 0, 0], ["O", "4f", 0.3063, 0.3063, 0]], "relaxed_in": "PBEsol", "starting_structure": "a measured one from the Crystallography Open Database", "before_relaxation": {"space_group": "P4_2/mnm", "cell": {"a": 4.737, "c": 3.186}, "sites": [["Sn", "2a", 0, 0, 0], ["O", "4f", 0.3056, 0.3056, 0]]}}, "measured": ["Measured at an unlisted temperature: a = 4.737 Å and c = 3.186 Å (Bolzan et al., Acta Crystallographica B, 1997; COD 2101853). The relaxed volume is 2.2% larger. In the measured cell, the relaxed fractional coordinates put every atom within 0.01 Å of its measured place."], "notes_on_the_results": {"notes": ["Relaxed SnO₂: space group P4_2/mnm, 6 atoms in the primitive cell, 12.18 Å³ per atom, 6.85 g/cm³", "Neighbours: Sn has 6 O at 2.07 Å [SnO₆ octahedron, angles 78 to 102°]. O has 3 Sn at 2.07 Å. The shortest Sn–Sn distance is 3.21 Å.", "Formation energy: −1.730 eV per atom, from white Sn (space group I4_1/amd; PBEsol puts this form 26 meV per atom lower than grey Sn) and O₂ molecules.", "Magnetism: no moments survive from a start with parallel spins.", "Band gap (PBEsol): 0.92 eV, direct, at Γ."]}, "run_times": {"this_calculation": ["PBEsol single point, 2 runs (6 atoms): 2 s (504 k-points) and 3 s (175 k-points, spin-polarised) on 4 vCPUs (Intel Xeon).", "PBEsol relaxation, 2 runs (6 atoms): 3 s (250 k-points, 2 steps) and 5 s (175 k-points, 6 steps) on 4 vCPUs (Intel Xeon).", "PBEsol single point with band energies, 2 runs (6 atoms, 300 k-points): 2 s (bands at 3 k-points) and 5 s (bands at 165 k-points) on 4 vCPUs (Intel Xeon).", "Together these used 80 vCPU-seconds."]}}